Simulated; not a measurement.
{"material": "amorphous Si₈₈B₁₂ oxynitride with 85% N", "family": "silicate glasses and oxynitrides", "design": {"base": "Si", "second": "B", "second_percent": 12, "third": null, "third_percent": 0, "fourth": null, "fourth_percent": 0, "nitrogen": 85}, "nominal_atomic_percent": {"B": 5.08, "N": 49.0, "O": 8.65, "Si": 37.27}, "method": "The learned potential PET-MAD-S 1.6 cooled 6 melts of about 98 atoms (starting temperature 3600 to 4400 K) at 98 to 120 K/ps, with its pressure corrected to DFT's, to 45% of their starting temperature, and then to 300 K in a few ps. r²SCAN+rVV10 then relaxed each glass's atoms and volume at 0 K. Springs kept the hot anions from pairing. So fast a quench leaves more disorder than a real glass has, and the composition may really crystallise or unmix. VASP then calculated the cells in r²SCAN+rVV10 at one k-point, without spin. A cell counts as relaxed if no force is over 0.15 eV/Å. A learned potential proposes how the ions follow a strain or a field, and directions in which it slides are pinned. That can leave one cell's modulus a fifth too high. The moduli are Voigt's averages, an upper bound. Neighbours are counted within 1.32 times the cation's usual distance to its three nearest anions, and their means are over the cations. The mean bond length averages each kind of bond's median. The formation energy is from the elements' crystals and molecules, whose runs had their own cutoff and k-meshes, with no correction. The electrons' responses are plain r²SCAN's. The spectrum is of independent electrons on a finer mesh, with the empty bands raised by HSE06's shift. Tauc's line is fitted where α is 30,000 to 200,000 per cm, and no gap is given where it ends well below the cells' lowest transitions. The index is at 633 nm, from ε∞ in a finite field, with that spectrum's dispersion.", "check_against_measurements": {"summary": "Against measurements on dense films and bulk glasses of oxides and oxynitrides, this method's mean error, and its root-mean-square error in a change, were: density 1% low and 5% (45 cases); Young's modulus 18% low and 21% (29 cases); index 1% high and 3% (34 cases); dielectric constant κ 3% low and 37% (76 cases); Tauc gap 13% low and 23% (31 cases, and 1 with no value). Over amorphous materials of all sorts, they were 1% high and 2% for 50 bond lengths, and 1% high and 13% for 53 coordination numbers. No formation energy or thermal conductivity was compared.", "properties": {"density": {"bar": "met", "least_change_taken_as_resolved": "12%"}, "Young's modulus": {"bar": "missed, with an error in a change of 21% (23% among films), against a bar of 11% and 64% for predicting no change", "least_change_taken_as_resolved": "26%"}, "refractive index": {"bar": "missed, with an error in a change of 4.1% among films, against a bar of 3.5% and 19% for predicting no change", "least_change_taken_as_resolved": "7%"}, "dielectric constant κ": {"bar": "missed, with an error in a change of 37% (45% among films), against a bar of 15% and 90% for predicting no change", "least_change_taken_as_resolved": "45%"}, "Tauc gap": {"bar": "missed, with an error in a change of 23%, against a bar of 9% and 39% for predicting no change", "least_change_taken_as_resolved": "26%"}, "mean bond length": {"bar": "missed, with an error in a change of 2.7% among films, against a bar of 2% and 22% for predicting no change", "least_change_taken_as_resolved": "4%"}, "mean coordination number": {"bar": "missed, with an error in a change of 13% (15% among films), against a bar of 10% and 69% for predicting no change", "least_change_taken_as_resolved": "17%"}}}, "density_g_per_cm3": {"mean": 2.893, "standard_error": 0.046, "cells": 6}, "youngs_modulus_gpa": {"mean": 224.265, "standard_error": 10.048, "cells": 6}, "refractive_index": {"mean": 1.956, "standard_error": 0.016, "cells": 4}, "static_dielectric_constant": {"mean": 7.495, "standard_error": 0.195, "cells": 4}, "tauc_gap_ev": {"mean": 4.432, "standard_error": 0.12, "cells": 4}, "mean_coordination": {"mean": 3.884, "standard_error": 0.015, "cells": 6}, "mean_bond_length_angstrom": {"mean": 1.703, "standard_error": 0.003, "cells": 6}, "formation_energy_ev_per_atom": {"mean": -1.269, "standard_error": 0.012, "cells": 6}, "reuss_lower_bound_on_youngs_modulus_gpa": 216.194, "neighbours": {"B": {"N": {"number": 2.633, "median_distance_angstrom": 1.459}, "O": {"number": 0.333, "median_distance_angstrom": 1.373}}, "N": {"B": {"number": 0.274, "median_distance_angstrom": 1.459}, "Si": {"number": 2.719, "median_distance_angstrom": 1.739}}, "O": {"B": {"number": 0.196, "median_distance_angstrom": 1.373}, "Si": {"number": 1.863, "median_distance_angstrom": 1.639}}, "Si": {"N": {"number": 3.575, "median_distance_angstrom": 1.739}, "O": {"number": 0.434, "median_distance_angstrom": 1.639}}}, "spectrum": {"note": "Near and below the gap it includes the defect states that so fast a quench leaves.", "photon_energy_ev": [3.4, 3.9, 4.4, 4.9, 5.4, 5.9, 6.4, 6.9, 7.4], "epsilon_2": [0.0, 0.0, 0.037, 0.139, 0.339, 0.697, 1.107, 1.662, 2.108]}, "notes_on_the_results": {"remarks": ["HSE06's highest filled and lowest empty levels at Γ, which may be a defect's, lie 4.29, 4.28, 4.62, 4.31 eV apart in the cells. It puts the six levels on each side of the gap 0.92 eV further apart, on average, than r²SCAN does.", "Tauc's line is fitted to the cells' mean r²SCAN spectrum of independent electrons, raised by that much, where α is 30,000 to 200,000 cm⁻¹. α first reaches 10,000 cm⁻¹ at 4.75 eV and 100,000 cm⁻¹ at 6.00 eV.", "The cells' own indices are 1.928, 1.968, 1.994, 1.933, and those cells' mean density is 2.890 g/cm³."]}, "run_times": ["melt and quench on the learned potential PET-MAD-S 1.6 (with VASP's single points, to correct its pressure), 6 runs (97 to 99 atoms): 3,189 to 4,497 s each on 4 vCPUs (Intel Xeon).", "r²SCAN+rVV10 relaxation in VASP, 6 runs (97 to 99 atoms): 163 to 507 s each on 16 vCPUs (AMD EPYC, Intel Xeon).", "r²SCAN response to a field in VASP, 4 runs (97 to 99 atoms): 608 to 880 s each on 16 vCPUs (AMD EPYC).", "r²SCAN+rVV10 force constants in VASP, 4 runs (97 to 99 atoms): 382 to 619 s each on 16 vCPUs (AMD EPYC, Intel Xeon).", "r²SCAN+rVV10 elastic constants in VASP, 6 runs (97 to 99 atoms): 424 to 892 s each on 16 vCPUs (AMD EPYC, Intel Xeon).", "HSE06 levels in VASP, 4 runs (97 to 99 atoms): 65 to 130 s each on 16 vCPUs (AMD EPYC, Intel Xeon).", "r²SCAN optical spectrum in VASP, 4 runs (97 to 99 atoms): 202 to 447 s each on 16 vCPUs (AMD EPYC, Intel Xeon)."]}